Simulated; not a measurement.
{"formula": "Ni5Pt6As", "space_group": "Immm", "property": "relaxed structure and formation energy", "method": {"name": "r²SCAN", "program": "our DFT code", "known_error": "On magnetic metals in our tests, it missed measured formation enthalpies by 0.08 eV per atom and volumes by 2% on average. Its competing phases and elements may have used any of our builds. Put on one zero, their energies agreed within 0.13 meV per atom in nine of ten, but about one magnetic run in fifty ended in another state."}, "notes": ["A learned potential took the relaxation's first steps, and DFT finished it. No distortion of lower symmetry was looked for, except any that an order of spins or orbitals brings, so the crystal may be unstable against one.", "The values with spin–orbit coupling rest on a further run, with no atom moved and the spins started along c. All the others leave it out. In our tests on six compounds, our DFT code and VASP differed by 0.01 eV per atom on average in the coupling's effect on the formation energy.", "The hull is built from a list of measured and predicted phases of these elements, in the same method. Most of those were relaxed by a learned potential and then loosely by DFT, which in a few left the potential's cell as it was.", "In our tests the cohesive energies of 22 transition metals missed by 0.4 eV per atom on average, and a compound carries its elements' errors in proportion.", "The states at the Fermi level are averaged over about 0.1 eV.", "A label such as Ni1 counts that element's sites, in the structure's order.", "The formation energy is relative to ferromagnetic fcc Ni, fcc Pt and black As (not its usual form).", "Our list of phases has no other structure of this formula, so none was compared.", "r²SCAN can give a metal moments that are too large, or that the real one lacks, and can choose the wrong order."], "values": {"formation_energy_eV_per_atom": -0.112, "energy_above_hull_meV_per_atom": 77, "cohesive_energy_eV_per_atom": 5.13, "band_gap_eV": 0.0, "states_at_fermi_level_per_eV_per_atom": 0.86, "unenhanced_sommerfeld_coefficient_mJ_per_K2_per_mol_of_atoms": 2.02, "density_g_per_cm3": 15.77, "volume_Å3_per_atom": 13.5, "magnetic_order": "ferromagnetic", "kind_of_order_is_decided_in_this_method": true, "net_moment_μB_per_formula_unit": 5.8, "formation_energy_with_spin_orbit_eV_per_atom": -0.096, "band_gap_with_spin_orbit_eV": 0.0, "states_at_fermi_level_with_spin_orbit_per_eV_per_atom": 0.87, "dimensions_of_bonding": 3, "is_polar": false, "nearest_neighbours_Å": {"Ni–Pt": 2.57, "Pt–As": 2.63}, "neighbours": {"Ni1": "8 Pt (4 at 2.62 and 4 at 2.66 Å) and 4 Ni at 2.74 Å [cuboctahedron]", "Ni2": "8 Pt (2 at 2.57, 4 at 2.63 and 2 at 2.74 Å), 2 Ni at 2.69 Å and 2 As at 2.82 Å", "Ni3": "8 Pt (2 at 2.60, 2 at 2.63 and 4 at 2.66 Å) and 4 Ni (2 at 2.69 and 2 at 2.74 Å) [cuboctahedron]", "Pt1": "6 Ni (2 at 2.60, 2 at 2.62 and 2 at 2.74 Å), 2 As at 2.67 Å and 4 Pt at 2.76 Å", "Pt2": "7 Ni (1 at 2.57, 3 at 2.63 and 3 at 2.66 Å), 1 As at 2.63 Å and 4 Pt (2 at 2.73 and 2 at 2.76 Å)", "As": "8 Pt (4 at 2.63 and 4 at 2.67 Å) and 4 Ni at 2.82 Å"}, "lowest_mixture_of_other_formulas": [{"formula": "NiPt", "space_group": "P4/mmm", "share_of_atoms": 0.75, "formation_energy_eV_per_atom": -0.132, "structure_is_from": "the Materials Project"}, {"formula": "PtAs2", "space_group": "Pa-3", "share_of_atoms": 0.125, "formation_energy_eV_per_atom": -0.592, "structure_is_from": "the Materials Project"}, {"formula": "NiPt2", "space_group": "I4/mmm", "share_of_atoms": 0.125, "formation_energy_eV_per_atom": -0.125, "structure_is_from": "Alexandria"}], "energy_above_that_mixture_meV_per_atom": 77}, "structure": {"cell": {"a": 3.897, "b": 7.153, "c": 11.628}, "sites": [["Ni", "2a", 0, 0, 0], ["Ni", "4i", 0, 0, 0.3247], ["Ni", "4j", 0.5, 0, 0.1653], ["Pt", "4h", 0, 0.2552, 0.5], ["Pt", "8l", 0, 0.2528, 0.1675], ["As", "2d", 0.5, 0, 0.5]], "relaxed_in": "r²SCAN", "before_relaxation": {"source": "a calculated one from the Alexandria database", "space_group": "Immm", "cell": {"a": 3.933, "b": 7.212, "c": 11.693}, "sites": [["Ni", "2a", 0, 0, 0], ["Ni", "4i", 0, 0, 0.3218], ["Ni", "4j", 0.5, 0, 0.1627], ["Pt", "4h", 0, 0.2478, 0.5], ["Pt", "8l", 0, 0.2541, 0.1673], ["As", "2d", 0.5, 0, 0.5]]}}, "run_times": {"relaxation_and_ground_state": ["The learned potential PET-OMat, first guess at the structure, which DFT may not use (12 atoms): 16 s on 4 vCPUs (AMD EPYC).", "Our DFT code, r²SCAN single point, 2 runs (12 atoms): 20 s (300 k-points, light settings) and 23 s (72 k-points, spin-polarised) on 4 vCPUs (Intel Xeon).", "Our DFT code, r²SCAN single point, 30 runs (spin-polarised): from 9 s (12 atoms, 300 k-points, light settings) to 94 s (48 atoms, 160 k-points) on 16 vCPUs, summing to 16 min.", "Our DFT code, r²SCAN relaxation, 5 runs (spin-polarised): from 14 s (12 atoms, 288 k-points, 5 steps) to 3.2 min (48 atoms, 72 k-points, 8 steps) on 16 vCPUs, summing to 5.3 min.", "Our DFT code, r²SCAN single point with band energies (12 atoms, 640 k-points, bands at 233 k-points, spin-polarised): 61 s on 16 vCPUs (Intel Xeon).", "Our DFT code, r²SCAN single point with density of states (12 atoms, 135 k-points, 1,080-point k-mesh for the density of states, spin-polarised): 21 s on 16 vCPUs (AMD EPYC).", "Our DFT code, r²SCAN+SOC single point with density of states (12 atoms, 135 k-points, 1,080-point k-mesh for the density of states): 49 s on 16 vCPUs (AMD EPYC).", "Together these used 6.3 vCPU-hours."]}}